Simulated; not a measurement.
{"molecule": "SiCl(OMe)2", "what": "The cross section and rate for the ionisation of chlorodimethoxosilicon by electrons, with its polarisability, in the gas", "formula": "C2H6ClO2Si", "ligands": {"OMe": "methoxo"}, "about": "Each species is calculated as one molecule in vacuum, in its lowest form found. Molecules are chosen to fill series, and some have never been made.", "series": ["The ions of MCl(OMe)2, in the gas", "The ions of Si(OMe)2X, in the gas", "The ions of SiClX2, in the gas", "The ions of SiCl₃₋ₙ(OMe)ₙ, in the gas", "The ions of SiCl(OMe)ₙ, in the gas"], "method": {"structure": "The lowest form found of the neutral, a doublet, from starts that the learned potential OrbMol-v2 proposed. It was relaxed in ωB97X-D3(BJ), in PySCF.", "cross_section": "The binary-encounter-Bethe (BEB) model of Kim and Rudd (Phys. Rev. A 50, 3954), a formula with no fitted constant, on the binding and kinetic energies of Hartree–Fock orbitals from PySCF 2.15.1. Those are in def2-TZVP. The level with the largest share (95%) of the orbital that ωB97X-D3(BJ)'s ion lacks is moved to ωB97M-V's vertical ionisation energy, as is any that lies above that, and the others keep Hartree–Fock's energies, which are often too deep. The rates depend strongly on those levels, so they're rougher than the peak. It's the total over all the ions that a collision gives, but leaves out excitation followed by autoionisation. Orbitals of like energies are listed together. Atoms beyond Ne have that basis uncontracted, and SBKJC core potentials, after Huo and Kim (Chem. Phys. Lett. 319, 576). Ionisation from those cores is left out.", "on_G₀W₀'s_levels": "The same sum, on ωB97X-D3(BJ)'s orbitals in that basis, with their binding energies from PySCF's G₀W₀ (density-fitted, by analytic continuation), and with no level moved. Each estimates a band of the photoelectron spectrum, without spin–orbit coupling, though beyond about 20 eV a real band often breaks up into satellites. Levels that DFT puts deeper than 40 eV only keep DFT's energies, and are marked so. A level's make-up is Löwdin's, in the free atoms' orbitals. Each spin has levels of its own, which only roughly stand for the ion's multiplets.", "dipole_and_polarisability": "ωB97M-V without its VV10 term, in PySCF, with all electrons in x2c-TZVPPall and diffuse functions. The polarisability is the electronic part alone, from the dipole in small static fields."}, "checks_against_measurements": ["On 13 measured peak cross sections of main-group molecules (etchants, CO2 and halides of Si, Ga, Ge and Sn), BEB on Hartree–Fock's levels is off by a mean of 1.54 Å² (20.6%), and it misses the limits that were set beforehand (20% in values, 50% in their differences, and 85% of those with the right sign). Its mean signed error is -9.8%, and its largest is 3.71 Å². Its differences between related molecules are 38% off, and 10 of the 11 that are clearly not zero have the right sign. On those 13, BEB on G₀W₀'s levels is off by 22.7%, and misses the limits too. On 7 more (alcohols, oxides of nitrogen and C2H2), which are too few to judge, the two are off by 12.5% and 20.6%, or 16.1% and 19.5% with a rough value for SiMe4.", "The rates, and the cross sections away from the peak, aren't checked.", "On 240 measured photoelectron bands up to 20 eV, of 50 small closed-shell molecules with no metal (matched in order), G₀W₀ is off by a mean of 0.24 eV (1.6%) and at most 1.0 eV, which passes the limit of 3% that was set beforehand. On 58 measured first bands of closed shells, many with heavy atoms, G₀W₀ is off by a mean of 0.15 eV (1.3%) and at most 0.5 eV, which passes the limit of 3% that was set beforehand. Radicals' aren't checked.", "On 16 measured polarisabilities (of hydrides, halides, three metallocenes and OsO4), ωB97M-V is off by a mean of 0.31 Å³ (3.6%), which passes the limit of 6% that was set beforehand, as do its trends. It had no case like this one, so this counts as unchecked."], "vertical_ionisation_energy_eV": {"ωB97M-V": 8.06, "PBE0-D3(BJ)": 8.21, "r²SCAN-D4": 8.15, "B2GP-PLYP-D3(BJ)": 8.13, "CCSD(T)": 8.15}, "Hartree–Fock_orbitals_[binding_eV,kinetic_eV,electrons]": [[9.4, 28.1, 1, "moved to the ionisation energy"], [12.5, 50.9, 1], [12.6, 32.7, 3], [12.6, 37.0, 1], [13.0, 42.2, 2], [13.5, 42.5, 4], [14.0, 34.2, 1], [15.3, 24.8, 1], [15.9, 24.4, 1], [16.5, 48.5, 2], [17.4, 35.6, 3], [17.4, 39.6, 2], [17.7, 36.7, 1], [18.3, 41.7, 2], [19.5, 40.4, 1], [20.0, 38.5, 1], [25.3, 42.7, 2], [25.9, 40.0, 2], [29.7, 14.6, 2], [37.0, 69.4, 3], [37.5, 67.6, 1], [307.1, 436.0, 4], [559.6, 794.4, 4]], "BEB_cross_section_Å²": {"10 eV": 0.237, "12 eV": 0.465, "15 eV": 1.48, "20 eV": 4.17, "30 eV": 8.66, "50 eV": 12.7, "70 eV": 13.8, "100 eV": 13.6, "200 eV": 11.1, "500 eV": 6.59, "1000 eV": 4.02}, "its_peak": {"eV": 80, "Å²": 13.9}, "BEB_rate_coefficient_for_Maxwellian_electrons_m³_per_s": {"kT = 2 eV": {"value": 3.3e-16, "with_the_methods'_highest_and_lowest_ionisation_energies": [3.1e-16, 3.3e-16]}, "kT = 3 eV": {"value": 2.4e-15, "with_the_methods'_highest_and_lowest_ionisation_energies": [2.3e-15, 2.4e-15]}, "kT = 5 eV": {"value": 1.6e-14, "with_the_methods'_highest_and_lowest_ionisation_energies": [1.5e-14, 1.6e-14]}, "kT = 10 eV": {"value": 8.6e-14, "with_the_methods'_highest_and_lowest_ionisation_energies": [8.6e-14, 8.6e-14]}}, "on_G₀W₀'s_levels": {"G₀W₀_levels_[binding_eV,kinetic_eV,electrons,make-up]": [[8.5, 30.7, 1, "30% Si 3p, 27% Si 3s"], [11.3, 56.1, 2, "72% O 2p"], [11.7, 41.7, 3, "45% Cl 3p, 39% O 2p"], [11.9, 39.5, 1, "53% Cl 3p, 33% O 2p"], [12.1, 43.8, 1, "44% O 2p, 30% Cl 3p"], [12.5, 34.2, 2, "40% Cl 3p, 24% O 2p"], [12.5, 39.4, 2, "37% Cl 3p, 32% O 2p"], [13.0, 31.5, 1, "28% Cl 3p, 21% O 2p"], [14.6, 25.0, 1, "49% Cl 3p"], [14.9, 25.2, 1, "44% Cl 3p, 22% C 2p"], [15.4, 47.7, 2, "44% O 2p, 36% C 2p"], [16.1, 34.3, 4, "42% C 2p, 28% O 2p"], [16.2, 36.8, 2, "36% O 2p, 34% C 2p"], [16.8, 41.6, 2, "44% O 2p, 32% C 2p"], [18.1, 39.5, 2, "38% O 2p, 21% C 2p"], [22.7, 44.8, 2, "39% C 2s, 32% H 1s"], [23.3, 41.3, 2, "37% C 2s, 26% H 1s"], [25.1, 14.9, 2, "83% Cl 3s"], [31.5, 69.6, 3, "66% O 2s"], [32.0, 67.3, 1, "65% O 2s"], [281.1, 435.6, 4, "99% C 1s", "DFT's"], [523.3, 793.8, 4, "100% O 1s", "DFT's"]], "BEB_cross_section_Å²": {"10 eV": 0.151, "12 eV": 0.431, "15 eV": 1.91, "20 eV": 5.21, "30 eV": 10.2, "50 eV": 14.5, "70 eV": 15.6, "100 eV": 15.3, "200 eV": 12.3, "500 eV": 7.26, "1000 eV": 4.41}, "its_peak": {"eV": 77, "Å²": 15.6}, "BEB_rate_coefficient_for_Maxwellian_electrons_m³_per_s": {"kT = 2 eV": 3.4e-16, "kT = 3 eV": 2.8e-15, "kT = 5 eV": 1.9e-14, "kT = 10 eV": 1e-13}, "agreement": "Its first level, at 8.51 eV, is 6% above ωB97M-V's vertical ionisation energy. Its peak is 13% above that on Hartree–Fock's levels, and its rate at kT = 3 eV is 16% above theirs."}, "in_ωB97M-V": {"dipole_moment_D": 0.65, "mean_polarisability_Å³": 11.3}, "atoms_in_ωB97X-D3(BJ)_Å": "Si 0.000 0.000 0.000; Cl -0.218 1.993 -0.558; C 0.398 -0.835 -2.551; O 0.766 -0.823 -1.178; H 0.344 0.182 -2.948; H -0.569 -1.328 -2.692; H 1.163 -1.393 -3.091; C 0.834 0.636 2.503; O 0.976 -0.107 1.299; H 0.805 1.709 2.296; H 1.698 0.413 3.130; H -0.077 0.347 3.036", "run_times": ["ωB97X-D3(BJ) relaxations of a neutral species, with its vibrations, and its single points in four functionals and with spin–orbit coupling, and its ions at that structure, its Hartree–Fock orbitals and its dipole in small fields, in PySCF (12 atoms): 903 s on 8 vCPUs (AMD EPYC).", "ωB97X-D3(BJ) single points of a neutral and its cation, with the neutral's Hartree–Fock orbitals and G0W0 levels, in PySCF (12 atoms): 123 s on 4 vCPUs (Intel Xeon)."]}